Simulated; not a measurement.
{"formula": "La2Cr2Si2N", "space_group": "C2/m", "property": "magnetic moments under pressure", "method": {"name": "r²SCAN, from cells of slightly less and more volume with the shape and atoms relaxed, at 0 K", "program": "dft", "known_error": "In our tests of r²SCAN on three strongly magnetic metals, the net moment's fall with pressure was within 12% of the measured one in two of them, but three times too small in YFe₂, and in 29 crystals whose d ln m/d ln V was 1 or more, another meta-GGA found no magnetic order in half, and typically differed by a factor of two in the rest."}, "notes": ["The remaining notes are on the crystal's structure and ground state.", "r²SCAN can give a metal moments that are too large, or that the real one lacks, and can choose the wrong order."], "caution": "The crystal's structure or ground state is in some doubt; see the notes after the results.", "structure": {"cell": {"a": 11.324, "b": 3.976, "c": 7.393, "beta": 128.48}, "sites": [["La", "4i", 0.4319, 0, 0.7133], ["Cr", "4i", 0.2021, 0, 0.0799], ["Si", "4i", 0.137, 0, 0.681], ["N", "2a", 0, 0, 0]], "relaxed_in": "r²SCAN", "starting_structure": "a guess, made by putting other elements into a known structure and scaling its cell"}, "values": {"log_moment_slope_with_log_volume": 1.07, "hydrostatic_bulk_modulus_GPa": 95.1}, "ground_state": {"method": "r²SCAN", "program": "dft", "energy_above_hull_meV_per_atom": 34, "magnetic_order": "antiferromagnetic"}, "notes_on_the_results": {"notes": ["With 2% less and more volume (steps of 0.02 in ln V), and the shape and atoms relaxed, in the same magnetic order, the pressure changes by +1.98 and −1.83 GPa, which is a bulk modulus of 95.1 GPa. Each 1% of volume changes a by 0.32%, b by 0.33% and c by 0.30%, and the angles too.", "The integral of the spin density's size, which is 1.02 μB per atom, changes by −2.22% when squeezed and by +2.08% when stretched, so d ln m/d ln V is 1.07.", "The remaining notes are on the crystal's structure and ground state.", "The crystal's relaxation moved far from the starting structure."]}, "run_times": {"this_property": ["r²SCAN relaxation in a fixed cell, 7 runs (7 atoms, 756 k-points, spin-polarised): from 55 s (2 steps) to 98 s (4 steps) on 16 vCPUs (Intel Xeon), summing to 8.8 min."]}}